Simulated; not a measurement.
{"formula": "BaPt2P2", "space_group": "I4/mmm", "property": "plasma frequency and Fermi velocity", "method": {"name": "r²SCAN", "program": "The DFT code and BoltzTraP2 26.3.1", "known_error": "In our tests on 28 metals, its plasma frequencies missed the measured ones by 13% in the median and were mostly too high, most of all in the magnets Fe and FeSn, at 1.7 and 2.6 times the measured."}, "notes": ["BoltzTraP2 interpolated the bands from 8905 irreducible k-points. The sums over the Fermi surface are at 300 K, without spin–orbit coupling. The plasma frequency is Drude's, unscreened. All electrons are taken to have one mean free path λ, which isn't calculated. Correlations that make electrons heavier are left out."], "structure": {"cell": {"a": 4.543, "c": 10.088}, "sites": [["Ba", "2a", 0, 0, 0], ["Pt", "4e", 0, 0, 0.3293], ["P", "4d", 0, 0.5, 0.25]], "relaxed_in": "r²SCAN", "starting_structure": "a calculated one from the Alexandria database"}, "values": {"plasma_frequency_eV": 4.86, "rms_fermi_velocity_1e5_m_per_s": 6.22, "resistivity_times_mean_free_path_1e-16_ohm_m2": 15.0, "lowest_plasma_frequency_eV": 3.87, "highest_plasma_frequency_eV": 5.29, "resistivity_times_mean_free_path_along_best_axis_1e-16_ohm_m2": 13.7, "resistivity_times_mean_free_path_along_worst_axis_1e-16_ohm_m2": 18.8}, "ground_state": {"method": "r²SCAN", "program": "dft", "energy_above_hull_meV_per_atom": 124, "magnetic_order": "none"}, "notes_on_the_results": {"notes": ["The plasma frequency is 5.29 eV in the ab plane and 3.87 along c, with a root mean square of 4.86. On their own k-mesh, these sums have 0.49 states per eV and atom at the Fermi level.", "The resistivity times λ is 13.7 × 10⁻¹⁶ Ω m² in the ab plane and 18.8 along c, with a harmonic mean of 15.0."]}, "run_times": {"this_property": ["r²SCAN single point with band energies, 7 runs (5 atoms, 432 k-points): from 16 s (bands at 84 k-points) to 43 s (bands at 320 k-points) on 4 vCPUs (Intel Xeon), summing to 3.3 min.", "r²SCAN single point with band energies, 8 runs (5 atoms, 432 k-points): from 14 s (bands at 444 k-points) to 27 s (bands at 2,226 k-points) on 16 vCPUs (Intel Xeon), summing to 2.2 min.", "BoltzTraP2, band interpolation and Boltzmann transport, 5 runs (5 atoms, 5 bands): from 7 s (84 irreducible k-points) to 71 s (3,112 irreducible k-points) on 4 vCPUs (AMD EPYC), summing to 1.8 min.", "BoltzTraP2, band interpolation and Boltzmann transport (5 atoms, 5 bands, 8,905 irreducible k-points): 5.5 min on 32 vCPUs (Intel Xeon).", "Together these used 3.9 vCPU-hours."]}}